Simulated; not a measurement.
{"title": "HF adding across the Si–N back bond (to *NH) of (*N)₂(*NH)Si(OH), with a second HF as the proton's relay, on β-Si₃N₄(0001) with 6.0 OH and 6.0 NH per nm²", "sort": "addition across a back bond", "process": "chemical etching, by neutral molecules or atoms in a vacuum, with no ions, light or solvent", "equation": "(*N)₂(*NH)Si(OH) + HF(g) + HF(g) → (*N)₂SiF(OH)···*NH₂ + HF(g)", "notation": "A star marks an atom that is bound to the rest of the solid, a dot a dangling bond, and (g) one molecule or atom in the gas.", "surface": "β-Si₃N₄(0001) with 6.0 OH and 6.0 NH per nm².", "molecules": ["HF, hydrogen fluoride"], "series": [{"series": "A molecule breaks one of a surface atom's bonds (the etchant: HF; the surface: β-Si₃N₄(0001) with 6.0 OH and 6.0 NH per nm²; the site: 1; the bond: to *NH (a back bond); the atom's end groups: (OH); the atom's bonds to the solid: 3)", "what_changes": "the proton's relay", "here": "HF"}, {"series": "A molecule breaks one of a surface atom's bonds (the etchant: HF; the proton's relay: HF; the surface: β-Si₃N₄(0001) with 6.0 OH and 6.0 NH per nm²; the site: 1; the atom's end groups: (OH); the atom's bonds to the solid: 3; the kind of bond: one to the solid)", "what_changes": "the bond", "here": "to *NH (a back bond)"}, {"series": "A molecule breaks one of a surface atom's bonds (the etchant: HF; the proton's relay: HF; the surface: β-Si₃N₄(0001) with 6.0 OH and 6.0 NH per nm²; the site: 1; the bond: to *NH (a back bond); the atom's bonds to the solid: 3)", "what_changes": "the atom's end groups", "here": "(OH)"}, {"series": "A molecule breaks one of a surface atom's bonds (the etchant: HF; the proton's relay: HF; the atom's end groups: (OH); the atom's bonds to the solid: 3; the kind of bond: one to the solid)", "what_changes": "the surface and its site, and where an atom has unlike bonds the one that breaks", "here": "β-Si₃N₄(0001) with 6.0 OH and 6.0 NH per nm²; site 1; (*N)₂(*NH)Si(OH); bond to *NH (a back bond)"}], "method": {"slab": "The slab was cut from the bulk crystal, with five atomic planes. Its lowest layers are held at the bulk's places, and their cut bonds are capped with H. Its top was annealed with the learned potential PET-MAD-S 1.6, and r²SCAN+rVV10 then chose among several forms. For this record DFT relaxed all but the 60 held atoms of the slab's 150 (Si₄₅N₆₀H₃₆O₉), in a periodic cell of 13.16 by 13.16 Å at 120° (1.50 nm²) that is 25 Å high. The cell's sides and the held atoms' places were set beforehand, with our DFT code, another plane-wave PAW code.", "dft": "Plane-wave PAW DFT in VASP 6.6.1, with a cutoff of 500 eV, the Γ point alone, Gaussian smearing of 0.01 eV and a dipole correction. Each gas is one molecule in a box, at the same cutoff. The PAW datasets are VASP's F_GW_new, H_GW, N_GW_new, O_GW_new and Si, whose projectors are applied in real space on slabs. Structures were converged on r²SCAN+rVV10's own forces, to 0.03 eV/Å unless a doubt says otherwise, by our optimiser, in which a learned potential only chooses the next point. A few later relaxations took BFGS steps instead. Each energy is then a single point from a fresh start, with its total moment held at a whole number. Where a closed shell on a slab had orbitals that polarise easily, or a narrow gap, a start with opposed moments was tried too, and a triplet if that won, if the gap was narrow or, in r²SCAN+rVV10, if one atom had filled and empty levels close together. A molecule with a small gap was tried at other total moments. Other methods began from r²SCAN+rVV10's moments, and on a slab kept an open shell's total. The lowest state is given, and that search can miss a lower one. The values in HSE06-D3(BJ), rev-vdW-DF2 and RPBE are such single points on r²SCAN+rVV10's structures, and not those methods' own minima or saddles. RPBE has no dispersion term, so can put a state that dispersion binds, as it does a large adsorbed molecule, far too high. Short launches in RPBE start each run, seed its spins, and print the charges of r²SCAN+rVV10's orbitals, which they then hold still. Their energies and forces, of which VASP can warn, aren't used. HSE06's exact exchange is on VASP's coarser grid (PRECFOCK = Fast), which by an estimate puts about 1% of such cases off by 0.02 to 0.05 eV, or over 10% of a small value.", "search": "Paths were searched with the potential PET-MAD (PET-MAD-S 1.6, learned from r²SCAN without spin), with D3(BJ) added. From 1 choice of reacting atoms it relaxed 178 poses with the bonds half made, tried to climb from 9 of them to saddles, and drove the bonds from 16 other starts, and found 7 paths, repeats included. 3 of the lowest paths were then tried in DFT. The record gives one that runs downhill from the gas if there is one, and otherwise the lowest, preferring those without side reactions. Each saddle has a negative curvature in DFT, and was followed down on both sides. A lower path, or another reaction altogether, may exist. Any barrier between the gas and the path's start wasn't searched for in DFT. Beside those counts, a second search from 24 new starts, with another learned potential, offered DFT two further paths. The path that is given came from it. The lowest product was also sought by a second search, from new starts. Adsorbed forms were then sought again, by 240 relaxations on PET-MAD, this time also keeping those in which a proton passes to a base. DFT relaxed 2 of the new forms.", "clusters": "A value “on a cluster” is the slab's in HSE06-D3(BJ), plus the named method's less HSE06-D3(BJ)'s on H11F2N3OSi2, which is cut from each structure around the reacting atoms, with H on its 7 cut bonds. A gas is its own cluster. Those runs are PySCF's, all-electron and scalar-relativistic (X2C), with density fitting and no counterpoise correction. The functionals are in x2c-TZVPPall with added diffuse functions, and the VV10 and rVV10 terms are evaluated on densities that were converged without them. CCSD(T) is on restricted Hartree–Fock orbitals in x2c-TZVPPall, with a frozen core, and without the empty natural orbitals that MP2 and HSE06 hardly fill. MP2 adds those orbitals and the step to x2c-QZVPPall with diffuse functions, without extrapolating. Whatever the cluster leaves out, such as most of a molecule's binding by dispersion, stays the hybrid's. As a test of the cut, the change from r²SCAN+rVV10 to HSE06-D3(BJ) in the barrier differs by 0.02 eV between cluster and slab, or 2% of that value. In six steps of deposition, ωB97M-V's values on a cluster lay a mean 0.07 eV (6%) from its values on the whole slab in our DFT code, mostly binding more, and 0.19 eV (25%) for one adsorption.", "zero_point_terms": "They are harmonic, from the vibrations of 12 atoms at and around the reacting bonds, with all the others held. DFT's are from central differences of 0.03 Å, which soften the turning of an X–H, so that a free H₂'s or HF's reads up to about 200i cm⁻¹. "}, "known_errors": ["Where 17 saddles from the same search were set against experiments, mostly for small molecules on silicon and metals, r²SCAN+rVV10's energy from the gas was off by 0.38 eV on average (70% of their mean size), and too low in 16. Against seven measured activation energies of eliminations from silanes, halodisilanes and germanes in the gas, r²SCAN+rVV10 with zero-point terms was off by 0.18 eV on average (8%), and missed our mark on the changes between like reactions (0.28 eV off, or about 100% of their mean size). On those molecules ωB97M-V (7%) and CCSD(T) (5%) met our marks. The highest step of one atom's removal didn't predict the measured activation energies of eight whole etches of Si and SiO₂, and missed our mark. Three of those, all by halogens or their atoms, had a stage for which no path to a stable product was found, and the other five were off by 0.8 eV on average (about 80%). These checks, and any counts of repeated searches, are from calculations in our DFT code, another code. The quickest 26 of 28 steps that were searched afresh in both codes had the same sort of outcome, though in one a search found only a part of the path. Their r²SCAN+rVV10 barriers and other energies differed by a mean 0.018 eV (under 2%), and by at most 0.05 eV but for two reaction energies (0.13 and 0.28 eV), whose searches probably found different products. The other 2 weren't compared.", "In a random 44 steps with a whole barrier, a harder search from another seed moved that by a mean 0.04 eV (3%), and lowered no highest saddle by over 0.05 eV, but in two it found only a barrier 0.3 or 0.5 eV (5 or 48%) higher. Of eight with a partial or stray path, it lowered one by 1.05 eV (75% of those barriers' mean). Of 11 with no barrier, it gave a saddle in one. ", "Energies are electronic ones, extrapolated to no smearing, with no zero-point, thermal or entropy terms and no spin–orbit coupling. They hold for this slab and coverage, and the slab's size wasn't varied for this case.", "A lower adsorbed form may still lie nearby. "], "doubts": ["Some of these results are doubtful; see the notes after them."], "reacting_bonds": {"mechanism_searched": "The reacting Si atom gains F, and its N gains H. The proton goes by way of a second HF, which takes it and gives up one of its own. The learned potential found no product in which those two stay apart, so they may keep a dative bond (···).", "site_and_mechanism": "by a relay", "bonds_to_form": ["Si85–F151", "F153–H152", "N99–H154"], "bonds_to_break": ["F151–H152", "F153–H154"], "bonds_free_to_break_or_stay": ["Si85–N99"]}, "outcome": "Two saddles were found on the path. The step's largest rise is from the adsorbed complex to the products apart.", "values": [{"quantity": "barrier", "definition": "The energy of saddle 2 less that of the adsorbed complex. It's the path's largest rise from a minimum to a later saddle. The path itself starts 0.43 eV above the latter, and no barrier between those two was calculated.", "eV": {"r²SCAN+rVV10": 0.93, "CCSD(T) on a cluster": 1.04, "HSE06-D3(BJ)": 0.99, "rev-vdW-DF2": 0.87, "RPBE": 1.04, "ωB97M-V on a cluster": 0.97}, "agreement": "The slab's 3 methods with dispersion span 0.12 eV, or 13% of r²SCAN+rVV10's value.", "zero_point_term_to_add_eV": {"r²SCAN+rVV10": 0.04}}, {"quantity": "saddle's energy from the gas", "definition": "The energy of saddle 2 less that of the reactants apart. It's negative where the saddle lies below the gas's level.", "eV": {"r²SCAN+rVV10": -0.35, "CCSD(T) on a cluster": 0.04, "HSE06-D3(BJ)": -0.09, "rev-vdW-DF2": -0.24, "RPBE": 0.56, "ωB97M-V on a cluster": -0.11}, "agreement": "The slab's 3 methods with dispersion agree on the sign, and span 0.26 eV, or 74% of r²SCAN+rVV10's value. RPBE, without dispersion, has the opposite sign to r²SCAN+rVV10. CCSD(T) on a cluster has the opposite sign to r²SCAN+rVV10.", "zero_point_term_to_add_eV": {"r²SCAN+rVV10": 0.2}}, {"quantity": "reverse barrier", "definition": "The energy of saddle 1 less that of intermediate 2. It's the largest such rise on the way back from the path's end.", "eV": {"r²SCAN+rVV10": 0.67, "CCSD(T) on a cluster": 0.67, "HSE06-D3(BJ)": 0.73, "rev-vdW-DF2": 0.79, "RPBE": 0.89, "ωB97M-V on a cluster": 0.71}, "agreement": "The slab's 3 methods with dispersion span 0.12 eV, or 18% of r²SCAN+rVV10's value.", "zero_point_term_to_add_eV": {"r²SCAN+rVV10": -0.08}}, {"quantity": "largest rise", "definition": "Each method's own largest rise from one state to a later one, between the reactants and the products, among the states that it calculated. In r²SCAN+rVV10 it's from the adsorbed complex to the products apart.", "eV": {"r²SCAN+rVV10": 1.63, "CCSD(T) on a cluster": 1.52, "HSE06-D3(BJ)": 1.58, "rev-vdW-DF2": 1.53, "RPBE": 1.4, "ωB97M-V on a cluster": 1.54}, "agreement": "The slab's 3 methods with dispersion span 0.10 eV, or 6% of r²SCAN+rVV10's value.", "zero_point_term_to_add_eV": {"r²SCAN+rVV10": 0.0}}, {"quantity": "adsorption energy", "definition": "The energy of the adsorbed complex less that of the reactants apart. It's negative where the gas binds, before it reacts. Only places near the reacting sites were searched.", "eV": {"r²SCAN+rVV10": -1.28, "CCSD(T) on a cluster": -1.0, "HSE06-D3(BJ)": -1.09, "rev-vdW-DF2": -1.11, "RPBE": -0.48, "ωB97M-V on a cluster": -1.08}, "agreement": "The slab's 3 methods with dispersion agree on the sign, and span 0.19 eV, or 15% of r²SCAN+rVV10's value. RPBE, without dispersion, has the same sign as r²SCAN+rVV10.", "zero_point_term_to_add_eV": {"r²SCAN+rVV10": 0.16}}, {"quantity": "reaction energy", "definition": "The energy of the products apart less that of the reactants apart. It's negative where the step releases energy. The surface after was relaxed from this path's end, and may not be in its lowest form.", "eV": {"r²SCAN+rVV10": 0.35, "CCSD(T) on a cluster": 0.52, "HSE06-D3(BJ)": 0.49, "rev-vdW-DF2": 0.42, "RPBE": 0.92, "ωB97M-V on a cluster": 0.46}, "agreement": "The slab's 3 methods with dispersion agree on the sign, and span 0.14 eV, or 40% of r²SCAN+rVV10's value. RPBE, without dispersion, has the same sign as r²SCAN+rVV10.", "zero_point_term_to_add_eV": {"r²SCAN+rVV10": 0.16}}, {"quantity": "reaction energy to the lowest product found", "definition": "The same equation's energy, to the lowest product found, which another step's search on this surface had reached, and DFT relaxed again here. No path to that product was calculated. This case's series take this value. Its route or site: by a relay. In it Si85 is bonded to F151, O133, N94, N79 and N99; N99 is bonded to H154, H132, Si72 and Si85; F151 is bonded to Si85; H154 is bonded to N99.", "eV": {"r²SCAN+rVV10": 0.21, "HSE06-D3(BJ)": 0.41, "rev-vdW-DF2": 0.3, "RPBE": 0.84}, "agreement": "The slab's 3 methods with dispersion agree on the sign, and span 0.20 eV, or 95% of r²SCAN+rVV10's value. RPBE, without dispersion, has the same sign as r²SCAN+rVV10."}, {"quantity": "reaction energy before anything leaves", "definition": "The energy of the path's end less that of the reactants apart.", "eV": {"r²SCAN+rVV10": -0.36, "CCSD(T) on a cluster": 0.0, "HSE06-D3(BJ)": -0.1, "rev-vdW-DF2": -0.23, "RPBE": 0.57, "ωB97M-V on a cluster": -0.12}, "agreement": "The slab's 3 methods with dispersion agree on the sign, and span 0.26 eV, or 72% of r²SCAN+rVV10's value. RPBE, without dispersion, has the opposite sign to r²SCAN+rVV10.", "zero_point_term_to_add_eV": {"r²SCAN+rVV10": 0.22}}, {"quantity": "desorption energy of what leaves", "definition": "The energy of the products apart less that of the path's end. It includes the surface's relaxation afterwards, and no barrier to it was searched for.", "eV": {"r²SCAN+rVV10": 0.71, "CCSD(T) on a cluster": 0.52, "HSE06-D3(BJ)": 0.59, "rev-vdW-DF2": 0.65, "RPBE": 0.35, "ωB97M-V on a cluster": 0.58}, "agreement": "The slab's 3 methods with dispersion agree on the sign, and span 0.12 eV, or 17% of r²SCAN+rVV10's value. RPBE, without dispersion, has the same sign as r²SCAN+rVV10.", "zero_point_term_to_add_eV": {"r²SCAN+rVV10": -0.06}}], "rate_constants": {"about": "log₁₀ of rates in s⁻¹ over one saddle at one site, by harmonic transition-state theory. Each takes its method's energies, and r²SCAN+rVV10's quantum vibrations of the atoms that the zero-point terms cover, with those under 50 cm⁻¹ raised to that. The spread is that of the methods with dispersion. It isn't the whole error, since tunnelling, other paths, anharmonic motion and the other atoms' entropy are left out. None is given where a barrier is too low for the theory, or from a molecule that the method binds by under 3kT. They haven't been checked against measurements, and aren't rates of growth or etching.", "tables": [{"of": "From the adsorbed complex over saddle 2. The molecule can desorb instead, so this doesn't rank gases by how readily they react. The products lie above this saddle, so the whole step can be far slower.", "rates": [{"celsius": 25, "log10_per_second": {"r²SCAN+rVV10": -4.3, "CCSD(T) on a cluster": -6.2, "HSE06-D3(BJ)": -5.4, "rev-vdW-DF2": -3.3, "RPBE": -6.1, "ωB97M-V on a cluster": -5.1}, "spread_in_decades": 2.9}, {"celsius": 250, "log10_per_second": {"r²SCAN+rVV10": 2.7, "CCSD(T) on a cluster": 1.6, "HSE06-D3(BJ)": 2.0, "rev-vdW-DF2": 3.2, "RPBE": 1.6, "ωB97M-V on a cluster": 2.2}, "spread_in_decades": 1.6}, {"celsius": 600, "log10_per_second": {"r²SCAN+rVV10": 6.3, "CCSD(T) on a cluster": 5.6, "HSE06-D3(BJ)": 5.9, "rev-vdW-DF2": 6.6, "RPBE": 5.7, "ωB97M-V on a cluster": 6.0}, "spread_in_decades": 1.0}]}, {"of": "Backwards from intermediate 2 over saddle 1. The molecule can desorb instead, so this doesn't rank gases by how readily they react.", "rates": [{"celsius": 25, "log10_per_second": {"r²SCAN+rVV10": 3.0, "CCSD(T) on a cluster": 3.0, "HSE06-D3(BJ)": 1.9, "rev-vdW-DF2": 0.9, "RPBE": -0.7, "ωB97M-V on a cluster": 2.3}, "spread_in_decades": 2.1}, {"celsius": 250, "log10_per_second": {"r²SCAN+rVV10": 7.6, "CCSD(T) on a cluster": 7.6, "HSE06-D3(BJ)": 7.0, "rev-vdW-DF2": 6.4, "RPBE": 5.5, "ωB97M-V on a cluster": 7.2}, "spread_in_decades": 1.2}, {"celsius": 600, "log10_per_second": {"r²SCAN+rVV10": 10.2, "CCSD(T) on a cluster": 10.2, "HSE06-D3(BJ)": 9.9, "rev-vdW-DF2": 9.5, "RPBE": 8.9, "ωB97M-V on a cluster": 10.0}, "spread_in_decades": 0.7}]}]}, "notes": ["Where two minima follow each other on the path, the saddle between them wasn't located. They can differ in conformation or in bonding."], "states": {"about": "All of these are r²SCAN+rVV10's, unless a key names another method. An atom's number is its place in the cell, and a bonded neighbour is any atom within about 1.3 times the sum of the covalent radii, which at a saddle can be a mere contact. Energies count from the surface before the step, with any arriving gas far away. An imaginary wavenumber is from DFT's curvature along a direction that the optimiser's model gave, so its size is roughly a lower limit. Stiff vibrations are the harmonic ones above 1300 cm⁻¹, of the atoms around the reacting bonds alone. A slab's gap and edges are those of the whole thin slab at its k-points, surface states and underside included, so they aren't the material's own. Where a molecule has no bound empty level, its LUMO is a state of its box. The dipole is the whole cell's, and is positive where its positive end is on top. Bader's charges are from VASP's smooth valence density, in basins that critic2 found, and in tests lay up to 0.23 e from those of our DFT code (about 6% of Si's, and 10% of H's). ", "in_order": [{"state": "the surface before the step", "is": "a minimum", "lengths_Å": {"Si85–N99": 1.72}, "stiff_vibrations_per_cm": [3405, 3608], "bonded_neighbours_Å": {"Si85": "O133 1.63, N99 1.72, N94 1.72, N79 1.74", "N99": "H132 1.02, Si85 1.72, Si72 1.72"}, "bader_charges_e": {"Si85": 3.13, "N99": -2.0}, "gap_eV": {"r²SCAN+rVV10": 4.63, "HSE06-D3(BJ)": 5.02}, "band_edges_from_the_vacuum_eV": {"r²SCAN+rVV10": {"highest_filled": -6.62, "lowest_empty": -1.99}, "HSE06-D3(BJ)": {"highest_filled": -7.26, "lowest_empty": -2.24}}, "dipole_e_Å": -1.22, "angles_deg": {"Si85–N99–Si72": 127}}, {"state": "the first arriving gas", "is": "a molecule of HF", "lengths_Å": {"F151–H152": 0.92}, "stiff_vibrations_per_cm": [4055], "bonded_neighbours_Å": {"F151": "H152 0.92", "H152": "F151 0.92"}, "bader_charges_e": {"F151": -0.77, "H152": 0.77}, "homo_lumo_gap_eV": {"r²SCAN+rVV10": 9.72, "HSE06-D3(BJ)": 10.73}}, {"state": "the second arriving gas", "is": "a molecule of HF", "lengths_Å": {"F153–H154": 0.92}, "stiff_vibrations_per_cm": [4055], "bonded_neighbours_Å": {"F153": "H154 0.92", "H154": "F153 0.92"}, "bader_charges_e": {"F153": -0.77, "H154": 0.77}, "homo_lumo_gap_eV": {"r²SCAN+rVV10": 9.72, "HSE06-D3(BJ)": 10.73}}, {"state": "the adsorbed complex", "is": "a minimum off the path, the lowest that was found with the gas whole, which may lie at another site", "energy_eV": -1.28, "lengths_Å": {"F153–H152": 4.05, "F151–H152": 0.97, "F153–H154": 0.98, "H154–O133": 1.52, "H152–O145": 1.54}, "stiff_vibrations_per_cm": [2853, 3082, 3525, 3563], "bonded_neighbours_Å": {"O133": "H136 0.98, Si85 1.68", "O145": "H148 0.98, Si91 1.65", "F151": "H152 0.97", "H152": "F151 0.97", "F153": "H154 0.98", "H154": "F153 0.98"}, "bader_charges_e": {"O133": -1.45, "O145": -1.5, "F151": -0.81, "H152": 0.77, "F153": -0.81, "H154": 0.76, "sum over the atoms from the gas": -0.09}, "gap_eV": {"r²SCAN+rVV10": 4.63, "HSE06-D3(BJ)": 5.01}, "dipole_e_Å": -1.13}, {"state": "the path's start", "is": "a minimum", "energy_eV": -0.85, "lengths_Å": {"Si85–F151": 4.68, "F153–H152": 1.72, "N99–H154": 2.54, "F151–H152": 0.94, "F153–H154": 0.98, "Si85–N99": 1.7}}, {"state": "saddle 1", "is": "a saddle", "energy_eV": -0.45, "lengths_Å": {"Si85–F151": 4.64, "F153–H152": 1.74, "N99–H154": 1.34, "F151–H152": 0.94, "F153–H154": 1.11, "Si85–N99": 1.77}, "angles_deg": {"H152–F151–Si85": 50, "N99–Si85–F151": 31, "F151–H152–F153": 158, "H154–F153–H152": 90, "F153–H154–N99": 163, "Si85–N99–H154": 97}, "imaginary_wavenumber_per_cm": 212, "stiff_vibrations_per_cm": [1405, 1548, 3252, 3630, 3727], "bonded_neighbours_Å": {"Si85": "O133 1.63, N94 1.70, N79 1.71, N99 1.77", "N99": "H132 1.03, H154 1.34, Si85 1.77, Si72 1.78", "F151": "H152 0.94", "H152": "F151 0.94", "F153": "H154 1.11", "H154": "F153 1.11, N99 1.34"}, "bader_charges_e": {"Si85": 3.13, "N99": -1.94, "F151": -0.8, "H152": 0.77, "F153": -0.78, "H154": 0.65}, "gap_eV": {"r²SCAN+rVV10": 4.62, "HSE06-D3(BJ)": 5.03}, "dipole_e_Å": -1.16}, {"state": "intermediate 1", "is": "a minimum", "energy_eV": -0.65, "lengths_Å": {"Si85–F151": 4.35, "F153–H152": 1.52, "N99–H154": 1.03, "F151–H152": 0.97, "F153–H154": 2.01, "Si85–N99": 1.82}}, {"state": "intermediate 2", "is": "a minimum", "energy_eV": -1.12, "lengths_Å": {"Si85–F151": 3.59, "F153–H152": 1.27, "N99–H154": 1.06, "F151–H152": 1.04, "F153–H154": 2.95, "Si85–N99": 1.82}, "stiff_vibrations_per_cm": [1595, 2061, 2862, 2933, 3187], "bonded_neighbours_Å": {"Si85": "O133 1.60, N94 1.70, N79 1.72, N99 1.82", "N99": "H132 1.04, H154 1.06, Si85 1.82, Si72 1.83", "F151": "H152 1.04", "H152": "F151 1.04", "F153": "none", "H154": "N99 1.06"}, "bader_charges_e": {"Si85": 3.13, "N99": -1.85, "F151": -0.8, "H152": 0.76, "F153": -0.79, "H154": 0.54}, "gap_eV": {"r²SCAN+rVV10": 4.62, "HSE06-D3(BJ)": 5.02}, "dipole_e_Å": -1.55}, {"state": "saddle 2", "is": "a saddle", "energy_eV": -0.35, "lengths_Å": {"Si85–F151": 2.02, "F153–H152": 1.01, "N99–H154": 1.04, "F151–H152": 1.36, "F153–H154": 2.61, "Si85–N99": 1.85}, "angles_deg": {"H152–F151–Si85": 112, "N99–Si85–F151": 75, "F151–H152–F153": 172, "H154–F153–H152": 58, "F153–H154–N99": 137, "Si85–N99–H154": 109}, "stiff_vibrations_per_cm": [1590, 2437, 3129, 3216, 3766], "bonded_neighbours_Å": {"Si85": "O133 1.67, N94 1.72, N79 1.80, N99 1.85, F151 2.02", "N99": "H132 1.03, H154 1.04, Si72 1.79, Si85 1.85", "F151": "Si85 2.02", "H152": "F153 1.01", "F153": "H152 1.01", "H154": "N99 1.04"}, "bader_charges_e": {"Si85": 3.13, "N99": -1.81, "F151": -0.82, "H152": 0.76, "F153": -0.81, "H154": 0.53}, "gap_eV": {"r²SCAN+rVV10": 4.63, "HSE06-D3(BJ)": 5.03}, "dipole_e_Å": -1.11}, {"state": "the path's end", "is": "a minimum", "energy_eV": -0.36, "lengths_Å": {"Si85–F151": 1.9, "F153–H152": 0.99, "N99–H154": 1.04, "F151–H152": 1.42, "F153–H154": 2.67, "Si85–N99": 1.87}, "stiff_vibrations_per_cm": [1595, 2784, 3129, 3221, 3790], "bonded_neighbours_Å": {"Si85": "O133 1.68, N94 1.72, N79 1.82, N99 1.87, F151 1.90", "N99": "H132 1.03, H154 1.04, Si72 1.79, Si85 1.87", "F151": "Si85 1.90", "H152": "F153 0.99", "F153": "H152 0.99", "H154": "N99 1.04"}, "bader_charges_e": {"Si85": 3.15, "N99": -1.8, "F151": -0.84, "H152": 0.78, "F153": -0.82, "H154": 0.51}, "gap_eV": {"r²SCAN+rVV10": 4.63, "HSE06-D3(BJ)": 5.04}, "dipole_e_Å": -1.02}, {"state": "the surface after the step", "is": "a minimum", "lengths_Å": {"Si85–F151": 1.71, "N99–H154": 1.03, "Si85–N99": 1.9}, "stiff_vibrations_per_cm": [1599, 3222, 3247, 3779], "bonded_neighbours_Å": {"Si85": "O133 1.71, F151 1.71, N94 1.74, N79 1.86, N99 1.90", "N99": "H132 1.03, H154 1.03, Si72 1.77, Si85 1.90", "F151": "Si85 1.71", "H154": "N99 1.03"}, "bader_charges_e": {"Si85": 3.16, "N99": -1.8, "F151": -0.86, "H154": 0.53}, "gap_eV": {"r²SCAN+rVV10": 4.62, "HSE06-D3(BJ)": 5.02}, "band_edges_from_the_vacuum_eV": {"r²SCAN+rVV10": {"highest_filled": -6.23, "lowest_empty": -1.6}, "HSE06-D3(BJ)": {"highest_filled": -6.86, "lowest_empty": -1.84}}, "dipole_e_Å": -0.91}, {"state": "the leaving gas", "is": "a molecule of HF", "lengths_Å": {"F153–H152": 0.92}, "stiff_vibrations_per_cm": [4051], "bonded_neighbours_Å": {"H152": "F153 0.92", "F153": "H152 0.92"}, "bader_charges_e": {"H152": 0.76, "F153": -0.76}, "homo_lumo_gap_eV": {"r²SCAN+rVV10": 9.71, "HSE06-D3(BJ)": 10.72}}]}, "structures": {"about": "Positions in Å of the reacting groups and the atoms that hold them, with the vacuum along +z. The minima and saddles are r²SCAN+rVV10's. The slab is periodic in its plane, so two bonded atoms may be printed a cell apart.", "the path's start": "Si72 -1.16 2.41 11.56; N79 1.97 1.40 11.55; Si85 1.53 2.22 13.00; N94 2.19 3.81 13.13; N99 -0.16 2.42 12.94; H132 -0.52 3.04 13.66; O133 2.08 1.36 14.29; F151 -2.25 3.80 15.27; H152 -1.49 3.37 15.63; F153 -0.44 2.01 15.78; H154 -1.02 1.51 15.16", "saddle 1": "Si72 -1.18 2.39 11.57; N79 1.97 1.39 11.54; Si85 1.60 2.25 12.98; N94 2.21 3.84 13.10; N99 -0.15 2.46 13.03; H132 -0.36 3.39 13.42; O133 2.12 1.37 14.26; F151 -2.16 3.78 15.23; H152 -1.49 3.19 15.50; F153 -0.32 1.91 15.38; H154 -0.33 2.01 14.27", "saddle 2": "Si72 -1.20 2.41 11.49; N79 1.93 1.39 11.62; Si85 1.62 2.16 13.22; N94 2.19 3.78 13.16; N99 -0.20 2.39 12.98; H132 -0.40 3.23 13.54; O133 2.65 1.18 14.10; F151 0.84 2.27 15.08; H152 0.31 1.08 15.46; F153 -0.14 0.19 15.62; H154 -0.70 1.69 13.57", "the path's end": "Si72 -1.20 2.42 11.48; N79 1.92 1.39 11.63; Si85 1.62 2.16 13.26; N94 2.20 3.78 13.17; N99 -0.21 2.40 12.97; H132 -0.41 3.25 13.52; O133 2.71 1.17 14.08; F151 0.89 2.24 15.01; H152 0.32 1.01 15.47; F153 -0.13 0.15 15.65; H154 -0.72 1.71 13.56"}, "notes_on_the_results": {"doubts": ["The crystal's own narrow channels run straight through the slab, to its held back. Its lowest empty level lies at its back.", "The path's start lies 0.43 eV above the adsorbed complex. No path up to it was converged, so a higher saddle may lie there."]}, "run_times": ["search for the lowest product with the learned potential PET-MAD and D3(BJ), 3 runs (152 to 154 atoms): 564 to 771 s each on 16 vCPUs (AMD EPYC).", "search for the step's paths with the learned potential PET-MAD and D3(BJ) (154 atoms): 9,369 s on 16 vCPUs (AMD EPYC).", "starts for a second search with the learned potential PET-MAD and D3(BJ) (154 atoms): 550 s on 8 vCPUs (AMD EPYC).", "searches for saddles and their ends with a learned potential, and not DFT (154 atoms): 196 s on one shared H100.", "single points on a second search's paths with the learned potential PET-MAD and D3(BJ) (154 atoms): 228 s on 4 vCPUs (AMD EPYC).", "first guesses at the step's saddles with the learned potential PET-MAD and D3(BJ) (152 atoms): 560 s on 16 vCPUs (AMD EPYC).", "relaxations with a learned potential, and not DFT (152 atoms): 40 s on one shared H100.", "checks of the proposed structures with the learned potential PET-MAD and D3(BJ) (152 atoms): 33 s on 8 vCPUs (AMD EPYC).", "search for adsorbed complexes with the learned potential PET-MAD and D3(BJ), 2 runs (154 atoms): 1,026 to 1,252 s each on 16 vCPUs (AMD EPYC).", "single points of a molecule or a capped cluster in HSE06-D3(BJ), ωB97M-V, r²SCAN+rVV10, in a triple-zeta basis, in PySCF, 9 runs (2 to 19 atoms): 7 to 200 s each on 8 vCPUs (AMD EPYC, Intel Xeon).", "CCSD(T) of a molecule or a capped cluster in a triple-zeta basis, with MP2 in a quadruple-zeta one, in PySCF, 3 runs (2 to 15 atoms): 7 to 250 s each on 8 vCPUs (AMD EPYC, Intel Xeon).", "CCSD(T) of a molecule or a capped cluster in a triple-zeta basis, with MP2 in a quadruple-zeta one, in PySCF, 6 runs (17 to 19 atoms): 241 to 747 s each on 16 vCPUs (AMD EPYC, Intel Xeon)."]}